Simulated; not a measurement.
{"step": "TaNF* + H* → TaN* + HF*", "face": "ε-TaN(10-11)", "about": "Part of a network of reactions for the thermal atomic layer deposition of TaN on itself. The slab was cut from the crystal at rev-vdW-DF2's lattice (a = 5.210, c = 2.913 Å), and is 9.2 Å thick, with its lowest 58% of atoms held and N outermost. In rev-vdW-DF2 it had the lowest surface energy of 12 endings with the film's own formula, of 4 low-index faces that aren't polar, each in its smallest cell. In rev-vdW-DF2's tests of this slab with Cl, CO and an adatom, a finer k-mesh than the energies' moved an energy of adsorption by up to 0.02 eV (0.7%), a wider cell (where the site was the same) by 0.006 eV (0.3%), and more held layers by 0.03 eV (1.1%), where the percentages are of those energies' mean size. Vibrations are taken on a rigid slab, so by the reduced mass the stretch of a bond to one of its N, other than H's, can be a quarter or more too low. The film is taken to be this form of the crystal, though it may grow in another, or be amorphous.", "method": "Plane-wave PAW DFT in our DFT code. rev-vdW-DF2 made the structures and vibrations, from starts that learned potentials proposed, and r²SCAN+rVV10, optB88-vdW and RPBE are single points on those structures. optB88-vdW is close kin to rev-vdW-DF2, so their agreement shows little, and RPBE has no dispersion, so it binds large fragments too weakly. A star marks what is adsorbed. Each fragment is alone in its cell on a clean face, where a film that grows is crowded and rough. Energies are electronic, with no zero-point energy unless they say so. The slab is Ta48N48, with its lowest 56 atoms held, in a cell of 1.12 nm² by 25 Å, with a dipole correction. Its k-mesh is 2×2 shifted for structures and 3×3 shifted for energies, which are extrapolated from a Gaussian smearing of 0.2 eV. Each energy had a search for lower electronic states. rev-vdW-DF2's also tested for a magnet, and the other methods have spin only where it found one. Wavenumbers are with the slab held still, so by the reduced mass the stretch of a bond to one of its atoms is too low, by up to about half where that atom is much the lighter. Reactants and products are each at their lowest found, and apart, from runs that aren't among those timed here. Atoms count as bonded within 1.22 times the sum of their covalent radii plus 0.1 Å, and hollows of different stacking aren't told apart.", "search": "The learned potential PET-MAD began 18 scans and 40 guesses with the bonds half made, and refined the lowest, which it also tried at 24 other places. Another learned potential climbed from 32 copies of the lowest tops. DFT tried 1 of the lowest paths, and a lower one may exist. Moves between sites and conformers are taken to be faster than the step. One calculator jumped between all these structures, which is the likely cause of any warning on its trajectory's energy.", "known_errors": ["Against 15 barriers of small molecules on Ru, Rh, Ir and NiAl, derived from measurements (three are those of functionals that match molecular beams, one of them RPBE), the mean absolute error was 0.41 eV (46% of the mean size) in rev-vdW-DF2, 0.50 (55%) in r²SCAN+rVV10, 0.35 (39%) in optB88-vdW and 0.16 (18%) in RPBE. On average rev-vdW-DF2 put the 7 from the gas 0.56 eV (77%) too low, the 5 splittings on the surface 0.29 eV (31%) too low and the 3 recombinations 0.28 eV (22%) too high. In rev-vdW-DF2, 29 differences between them of over 0.2 eV (0.87 on average) were 58% off, and 86% had the right sign. So rev-vdW-DF2 missed our pass mark (0.2 eV and 25%, with differences under 50% off and 85% right in sign). RPBE met it. Trends between faces are barely tested. No measured case had a halogen, a precursor or a large ligand, or was on Mo or a silicide.", "In all 26 whole reactions that were checked against tabulated enthalpies (of metal halides, carbonyls and RuO₄), all four methods put the way from the gaseous precursor to the film too far uphill, by a mean 1.6 to 1.9 eV a molecule (47% to 57% of the mean size). Their spread doesn't show this error, and how it's shared among the steps is unknown.", "A random 162 steps were searched again on PET-MAD alone, about three times as hard and from another seed. In rev-vdW-DF2 its top was over 0.1 eV lower (about 14% of a typical barrier) in 24, and that much higher in 11. Only 10 of the lower ones were converged saddles that lead to the products, and those were at most 0.5 eV lower.", "As a test of the program alone, VASP made r²SCAN+rVV10 single points on the same structures for 1099 steps of smaller fragments without spin. Its barriers differed from our DFT code's by a mean 0.004 eV (0.6% of their mean size), and by at most 0.03."], "outcome": "The top is a saddle that was converged on DFT's forces, with a negative curvature along its mode. DFT relaxations from its two sides gave the structures before and after it. Those could stop at 0.05 eV/Å, so either may be a shelf and no true minimum.", "top_above_the_reactants_eV": {"rev-vdW-DF2": 3.75, "r²SCAN+rVV10": 4.0, "optB88-vdW": 3.82, "RPBE": 3.75, "range": "0.25 eV, 7% of their mean size (0.25 eV without RPBE)"}, "rates": {"about": "By transition-state theory, at kT/h over the highest in free energy of the top and the two sides, with no tunnelling, diffusion or count of equivalent paths. Where two fragments meet, a constant is per site, and is to be multiplied by both coverages. The adsorbate's atoms vibrate harmonically on a rigid slab, with imaginary modes and those under 50 cm⁻¹ raised to that, which understates the entropy of what is loosely bound.", "°C": [200, 300, 400], "forward": {"rev-vdW-DF2_zero_point_change_to_the_top_eV": 0.0, "rev-vdW-DF2_prefactor_over_the_top_at_300_°C_per_s": "1.9e+13", "log10_rate_constant_per_s": {"rev-vdW-DF2": [-26.8, -19.7, -14.7], "r²SCAN+rVV10": [-29.5, -21.9, -16.6], "optB88-vdW": [-27.5, -20.3, -15.3], "RPBE": [-26.8, -19.7, -14.7], "range": [2.7, 2.2, 1.9], "range_without_RPBE": [2.7, 2.2, 1.9]}}}, "in_rev-vdW-DF2": {"apart": {"TaNF*": "Ta to 2 N and 4 Ta; N to 2 Ta", "H*": "H to 2 Ta", "TaN*": "Ta to 1 N and 4 Ta; N to 2 Ta"}, "along_the_path": {"before": {"eV_against_the_top_on_the_structures_mesh": -3.79, "parting_Ta1–F2_Å": 1.9, "forming_F2–H4_Å": 2.7, "bonded": "Ta to 2 N and 4 Ta; N to 2 Ta; H to 1 Ta"}, "top": {"eV_against_the_top_on_the_structures_mesh": 0.0, "parting_Ta1–F2_Å": 3.73, "forming_F2–H4_Å": 0.98, "bonded": "Ta to 2 N and 4 Ta; N to 2 Ta"}, "after": {"eV_against_the_top_on_the_structures_mesh": -0.19, "parting_Ta1–F2_Å": 5.01, "forming_F2–H4_Å": 0.98, "bonded": "Ta to 2 N and 4 Ta; F to 1 Ta; N to 2 Ta"}}, "at_the_top": {"bonds_to_the_slab_Å": {"Ta1–N(s)": [2.0, 2.06], "Ta1–Ta(s)": [2.67, 3.03, 3.22, 3.27], "N3–Ta(s)": [2.09, 2.18]}, "own_bonds_Å": {"Ta1–N3": 1.96, "F2–H4": 0.98}, "bader_charge_e": -0.2, "bader_charges_e": {"Ta1": 1.44, "F2": -0.77, "N3": -1.44, "H4": 0.57}, "work_function_eV": {"clean": 4.28, "with_it": 4.22}, "d_band_centre_of_the_bonded_atoms_when_clean_eV": 0.92, "largest_move_of_a_slab_atom_Å": 0.18, "wavenumbers_cm-1": "50i 65 101 116 147 185 307 406 454 589 660 2944", "structure_Å": "Ta1 0.00 0.00 0.96; F2 1.73 -3.18 1.82; N3 -1.52 1.17 0.56; H4 2.10 -2.43 1.31; Ta(s) -1.45 0.03 -1.29; Ta(s) 0.53 2.65 -0.87; Ta(s) 0.58 -2.59 -0.86; N(s) 0.60 0.59 -0.93; Ta(s) 2.68 -0.01 -0.46; N(s) -0.94 -1.59 0.18; Ta(s) -2.57 2.65 -0.49"}}, "notes": ["HF* has no energy, as it relaxed to F* + H*."], "run_times": ["a search for a fragment's poses with the learned potential PET-MAD (99 atoms): 394 s on 16 vCPUs (AMD EPYC).", "a search for a step's saddles with the learned potential PET-MAD (100 atoms): 1,494 s on 16 vCPUs (Intel Xeon).", "rev-vdW-DF2 search for a saddle and its ends in our DFT code, with the learned potential PET-MAD choosing the steps, 2 runs (100 atoms): 982 to 3,677 s each on 16 vCPUs (AMD EPYC).", "rev-vdW-DF2 relaxation of a slab in our DFT code (96 atoms): 72 s on 16 vCPUs (AMD EPYC).", "rev-vdW-DF2 single point on a slab in our DFT code, with a search for lower electronic states, 3 runs (96 to 100 atoms): 51 to 1,296 s each on 16 vCPUs (Intel Xeon).", "r²SCAN+rVV10 single point on a slab in our DFT code, with a search for lower electronic states, 2 runs (96 to 100 atoms): 255 to 514 s each on 16 vCPUs (AMD EPYC, Intel Xeon).", "optB88-vdW single point on a slab in our DFT code, with a search for lower electronic states, 2 runs (96 to 100 atoms): 78 to 92 s each on 16 vCPUs (AMD EPYC).", "RPBE single point on a slab in our DFT code, with a search for lower electronic states, 2 runs (96 to 100 atoms): 84 to 153 s each on 16 vCPUs (AMD EPYC, Intel Xeon).", "searches for saddles and their ends with a learned potential, and not DFT (100 atoms): 28 s on one shared H100.", "rev-vdW-DF2 force constants of an adsorbate by finite differences in our DFT code (100 atoms): 1,742 s on 16 vCPUs (Intel Xeon)."]}